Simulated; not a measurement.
{"formula": "Ca4Fe9O17", "space_group": "P1", "property": "refractive index and optical absorption", "method": {"name": "r²SCAN+U by independent particles, moved to HSE06's gap, without excitons, local fields, phonons or spin–orbit coupling", "program": "dft", "known_error": "We have no test on magnets, and in our tests on 54 other crystals with direct gaps over 1.2 eV, it missed the refractive index measured below the gap by 3% on average."}, "notes": ["Those differ slightly, which adds to the error of any difference between the runs, and can by itself fail a check.", "In a magnet one shift for all transitions is crude, and those within an ion's own shell, which colour many such crystals, are missing.", "HSE06 can hold up moments and open a false gap in a compound that is really a metal, as many with one d electron or a mixed valence are.", "The onsets share the error of HSE06's gap. In our tests on 44 magnetic insulators of 3d metals, HSE06 missed the measured gap, mostly an edge of absorption, by 0.7 eV on average, and was usually too wide.", "The remaining notes are on the crystal's structure and ground state.", "In our tests on oxides, the gap in r²SCAN with a U missed measured ones by 0.5 eV on average, and was about as often too wide as too narrow.", "r²SCAN+U can choose the wrong magnetic order, or give one to a crystal that really has none.", "With a U, an order of the d orbitals can distort a crystal far more than it really does."], "caution": "Some of these results are doubtful; see the notes after them.", "values": {"refractive_index_at_long_wavelengths": 2.19, "electronic_permittivity": 4.8, "refractive_index_at_589_nm": 2.3, "refractive_index_at_589_nm_by_polarisation": {"at 6° from a": 2.18, "nearly perpendicular to the ab plane": 2.26, "at 29° from b": 2.45}, "birefringence_at_long_wavelengths": 0.172, "birefringence_at_589_nm": 0.277, "abbe_number": null, "onset_of_direct_absorption_at_1_per_μm_eV": 1.74, "onset_above_band_gap_eV": 1.07, "onset_of_direct_absorption_at_10_per_μm_eV": 3.01, "direct_absorption_at_589_nm_per_μm": 3.8, "efficiency_of_an_ideal_solar_cell_0.5_μm_thick_by_direct_absorption_percent": 7.3}, "structure": {"cell": {"a": 6.036, "b": 6.038, "c": 11.392, "alpha": 82.4, "beta": 89.9, "gamma": 60.07}, "sites": [["Ca", "1a", 0, 0, 0], ["Ca", "1a", 0.0794, 0.8406, 0.4937], ["Ca", "1a", 0.3329, 0.331, 0.0071], ["Ca", "1a", 0.7455, 0.5092, 0.4846], ["Fe", "1a", 0.0385, 0.2578, 0.2459], ["Fe", "1a", 0.2862, 0.9203, 0.7462], ["Fe", "1a", 0.2927, 0.4219, 0.7382], ["Fe", "1a", 0.3723, 0.5841, 0.2467], ["Fe", "1a", 0.4103, 0.179, 0.4743], ["Fe", "1a", 0.6654, 0.6634, 0.0179], ["Fe", "1a", 0.7038, 0.9209, 0.2451], ["Fe", "1a", 0.791, 0.92, 0.7468], ["Fe", "1a", 0.7944, 0.4182, 0.7546], ["O", "1a", 0.0118, 0.9491, 0.2449], ["O", "1a", 0.1153, 0.186, 0.4231], ["O", "1a", 0.1334, 0.7206, 0.8405], ["O", "1a", 0.1475, 0.2138, 0.8414], ["O", "1a", 0.3681, 0.2342, 0.2232], ["O", "1a", 0.3803, 0.6508, 0.0716], ["O", "1a", 0.3917, 0.4931, 0.4217], ["O", "1a", 0.4425, 0.1172, 0.6479], ["O", "1a", 0.4417, 0.6257, 0.6518], ["O", "1a", 0.6364, 0.2287, 0.841], ["O", "1a", 0.6376, 0.7239, 0.8447], ["O", "1a", 0.6866, 0.9316, 0.069], ["O", "1a", 0.7005, 0.9065, 0.4246], ["O", "1a", 0.7276, 0.5809, 0.2706], ["O", "1a", 0.9342, 0.1198, 0.6529], ["O", "1a", 0.9456, 0.6111, 0.6527], ["O", "1a", 0.9621, 0.3521, 0.0687]], "relaxed_in": "r²SCAN+U (U = 2.5 eV on Fe)", "starting_structure": "a calculated one from the Materials Project"}, "ground_state": {"method": "r²SCAN+U", "program": "dft", "energy_above_hull_meV_per_atom": 13, "magnetic_order": "antiferromagnetic", "kind_of_order_is_decided_in_this_method": false}, "notes_on_the_results": {"notes": ["Every transition is moved up by 0.39 eV, which makes the least direct gap 0.94 eV, as in HSE06. The band gap in HSE06 is 0.67 eV, and without phonons nothing is absorbed between the two.", "The transition across r²SCAN+U's least direct gap is forbidden or nearly so: its Kane energy 2|p|²/m is under 0.01 eV. No transition at that point up to 3.0 eV higher has a mean Kane energy of 1 eV.", "Direct absorption that is under 1 per μm, but can still matter in a thick piece, begins at the least direct gap of 0.94 eV.", "Some polarisation reaches 1 per μm at 1.73 eV, and at 2.08 eV all of them do, a spread of 0.35 eV. The first polarisation lies at 3° from a and the last at 23° from c, 86° apart.", "Up to 8 eV, the mean ε₂, smoothed, has peaks of 1.1 at 1.9 eV and 4.6 at 5.5 eV.", "Light of 589 nm lies above the direct gap, so the index there is the real part of a complex one, which we haven't tested and which can change fast with the wavelength. The mean index rises by 0.1038 from 656 to 486 nm, for an Abbe number of 12.5, which doesn't count, since the crystal absorbs at or near those wavelengths.", "Sunlight (AM1.5G) offers 61.1 mA/cm² above the band gap of 0.67 eV, of which a film 500 nm thick on a mirror, with no reflection at its front, absorbs 21.4 by direct transitions. With only the radiative loss of a perfect absorber with that gap, a film's efficiency would be 7.3%.", "The remaining notes are on the crystal's structure and ground state.", "The crystal's relaxation began in space group C2 with 30 atoms in the primitive cell, and didn't keep that symmetry.", "The magnetic order is undecided, since the lowest states are too close to rank with confidence."]}, "run_times": {"this_property": ["HSE06 single point with band energies (60 atoms, 6 k-points, bands at 6 k-points, spin-polarised): 3.8 min on 32 vCPUs (AMD EPYC).", "PBEsol+U single point, 2 runs (60 atoms, 6 k-points, spin-polarised): 20 to 23 s each on 16 vCPUs (AMD EPYC).", "PBEsol+U search for the lowest filling of the orbitals (60 atoms, 6 k-points, spin-polarised, light settings): 2.8 min on 16 vCPUs (AMD EPYC).", "HSE06 single point with band energies (60 atoms, 6 k-points, bands at 6 k-points, spin-polarised): 27 min on 32 vCPUs (AMD EPYC).", "r²SCAN+U single point with independent-particle optics (60 atoms, 54 k-points, 291 empty bands, spin-polarised): 3.3 h on 32 vCPUs (AMD EPYC).", "r²SCAN+U single point with independent-particle optics (60 atoms, 54 k-points, 1 k-point for the optics, 204 empty bands, spin-polarised): 22 min on 16 vCPUs (AMD EPYC).", "Together these used 129 vCPU-hours."]}}